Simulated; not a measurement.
{"series": "Al(CH3)(Cp)* → Al(Cp)* + CH3* (Cp is cyclopentadienyl, C5H5), on the clean faces of conductors", "what_changes": "the face", "about": "These values are gathered from the members' own records, and the series may have further members that aren't given here. A pair of members is compared in the methods that have both. The methods disagree on it if two put it in opposite orders, each by more than any stated margin, and it's otherwise too close to tell if one is within that margin. Signs are counted likewise. A percentage is null where the mean size is within the margin. Agreement between methods doesn't show that they're right.", "quantities": [{"quantity": "the reaction's energy, in eV", "methods_and_checks": ["Plane-wave PAW DFT. rev-vdW-DF2 made the structures and vibrations, from starts that learned potentials proposed, and r²SCAN+rVV10, optB88-vdW and RPBE are single points on those structures. optB88-vdW is close kin to rev-vdW-DF2, so their agreement shows little, and RPBE has no dispersion, so it binds large fragments too weakly. A star marks what is adsorbed. Each fragment is alone in its cell on a clean face, where a film that grows is crowded and rough. Energies are electronic, with no zero-point energy unless they say so. Against 9 binding energies of H, O and small molecules on Ru, Rh and Ir, derived from measurements, the mean absolute error was 0.33 eV (29% of the mean size) in rev-vdW-DF2, 0.49 (43%) in r²SCAN+rVV10, 0.33 (29%) in optB88-vdW and 0.29 (25%) in RPBE. In rev-vdW-DF2, all of them were too strong. RPBE's error is mostly that of NH₃ and two alkanes, which it binds too weakly or not at all. In rev-vdW-DF2, 7 differences between them of over 0.2 eV (0.61 on average) were 25% off, and 100% had the right sign. So rev-vdW-DF2 missed our pass mark (0.2 eV and 25%, with differences under 50% off and 85% right in sign). Trends between faces are barely tested. No measured case had a halogen, a precursor or a large ligand, or was on Mo or a compound. In all 26 whole reactions that were checked against tabulated enthalpies (of metal halides, carbonyls and RuO₄), all four methods put the way from the gaseous precursor to the film too far uphill, by a mean 1.6 to 1.9 eV a molecule (47% to 57% of the mean size). Their spread doesn't show this error, and how it's shared among the steps is unknown."], "members": [{"member": "Al₃Sc(111)", "rev-vdW-DF2": -0.03, "r²SCAN+rVV10": -0.19, "optB88-vdW": 0.04, "RPBE": -0.35}, {"member": "Al₃Ta(110)", "rev-vdW-DF2": 0.2, "r²SCAN+rVV10": 0.35, "optB88-vdW": 0.17, "RPBE": 0.1}, {"member": "Al₃Ti(110)", "rev-vdW-DF2": 0.07, "r²SCAN+rVV10": 0.03, "optB88-vdW": 0.07, "RPBE": -0.21}, {"member": "CoAl(110)", "note": "Al(CH3)(Cp)* has a ring that lies on the slab, and holds its Al by only one carbon, so it's well on the way to splitting.", "rev-vdW-DF2": 0.29, "r²SCAN+rVV10": 0.34, "optB88-vdW": 0.21, "RPBE": -0.19}, {"member": "D0₂₃-ZrAl₃(110)", "rev-vdW-DF2": -0.07, "r²SCAN+rVV10": -0.09, "optB88-vdW": -0.05, "RPBE": -0.32}, {"member": "IrAl(110)", "note": "Al(CH3)(Cp)* has a ring that lies on the slab, and holds its Al by only one carbon, so it's well on the way to splitting.", "rev-vdW-DF2": 0.5, "r²SCAN+rVV10": 0.64, "optB88-vdW": 0.33, "RPBE": -0.06}, {"member": "NiAl(100)", "note": "Al(CH3)(Cp)* has a ring that lies on the slab, and holds its Al by only one carbon, so it's well on the way to splitting. Al(Cp)* has a ring that lies on the slab, and holds its Al by only one carbon, so it's well on the way to splitting.", "rev-vdW-DF2": -0.39, "optB88-vdW": -0.37, "RPBE": -0.24}, {"member": "NiAl(110)", "rev-vdW-DF2": -0.1, "r²SCAN+rVV10": -0.36, "optB88-vdW": 0.05, "RPBE": -0.19}, {"member": "Ni₂Al₃(10-11)", "rev-vdW-DF2": -0.36, "r²SCAN+rVV10": -0.33, "optB88-vdW": -0.36, "RPBE": -0.99}, {"member": "RhAl(110)", "note": "Al(CH3)(Cp)* has a ring that lies on the slab, and holds its Al by only one carbon, so it's well on the way to splitting.", "rev-vdW-DF2": 0.25, "r²SCAN+rVV10": 0.21, "optB88-vdW": 0.16, "RPBE": -0.23}, {"member": "RuAl(100)", "rev-vdW-DF2": 0.49, "r²SCAN+rVV10": 0.7, "optB88-vdW": 0.41, "RPBE": -0.12}, {"member": "RuAl(110)", "note": "Al(CH3)(Cp)* has a ring that lies on the slab, and holds its Al by only one carbon, so it's well on the way to splitting. Al(Cp)* has a ring that lies on the slab, and holds its Al by only one carbon, so it's well on the way to splitting.", "rev-vdW-DF2": 0.32, "r²SCAN+rVV10": 0.32, "optB88-vdW": 0.41, "RPBE": 0.61}, {"member": "γ-TiAl(110)", "rev-vdW-DF2": 0.03, "r²SCAN+rVV10": 0.02, "optB88-vdW": 0.02, "RPBE": -0.24}, {"member": "η₂-CuAl(001)", "rev-vdW-DF2": 0.01, "r²SCAN+rVV10": 0.05, "optB88-vdW": 0.04, "RPBE": -0.55}, {"member": "θ-CuAl₂(001)", "rev-vdW-DF2": 0.0, "r²SCAN+rVV10": 0.04, "optB88-vdW": 0.06, "RPBE": -0.43}, {"member": "θ-CuAl₂(101)", "rev-vdW-DF2": -0.11, "r²SCAN+rVV10": -0.11, "optB88-vdW": -0.04, "RPBE": -0.43}]}, {"quantity": "the barrier, as the rise from the reactants to the highest of them, the top and the products, in eV", "methods_and_checks": ["Plane-wave PAW DFT. rev-vdW-DF2 made the structures and vibrations, from starts that learned potentials proposed, and r²SCAN+rVV10, optB88-vdW and RPBE are single points on those structures. optB88-vdW is close kin to rev-vdW-DF2, so their agreement shows little, and RPBE has no dispersion, so it binds large fragments too weakly. A star marks what is adsorbed. Each fragment is alone in its cell on a clean face, where a film that grows is crowded and rough. Energies are electronic, with no zero-point energy unless they say so. Against 15 barriers of small molecules on Ru, Rh, Ir and NiAl, derived from measurements (three are those of functionals that match molecular beams, one of them RPBE), the mean absolute error was 0.41 eV (46% of the mean size) in rev-vdW-DF2, 0.50 (55%) in r²SCAN+rVV10, 0.35 (39%) in optB88-vdW and 0.16 (18%) in RPBE. On average rev-vdW-DF2 put the 7 from the gas 0.56 eV (77%) too low, the 5 splittings on the surface 0.29 eV (31%) too low and the 3 recombinations 0.28 eV (22%) too high. In rev-vdW-DF2, 29 differences between them of over 0.2 eV (0.87 on average) were 58% off, and 86% had the right sign. So rev-vdW-DF2 missed our pass mark (0.2 eV and 25%, with differences under 50% off and 85% right in sign). RPBE met it. Trends between faces are barely tested. No measured case had a halogen, a precursor or a large ligand, or was on Mo or a silicide. In all 26 whole reactions that were checked against tabulated enthalpies (of metal halides, carbonyls and RuO₄), all four methods put the way from the gaseous precursor to the film too far uphill, by a mean 1.6 to 1.9 eV a molecule (47% to 57% of the mean size). Their spread doesn't show this error, and how it's shared among the steps is unknown."], "members": [{"member": "Al₃Sc(111)", "rev-vdW-DF2": 0.66, "r²SCAN+rVV10": 0.63, "optB88-vdW": 0.73, "RPBE": 0.61}, {"member": "Al₃Ta(110)", "r²SCAN+rVV10": 0.54}, {"member": "Al₃Ti(110)", "rev-vdW-DF2": 0.11, "r²SCAN+rVV10": 0.12, "optB88-vdW": 0.11, "RPBE": 0.09}, {"member": "CoAl(110)", "note": "Al(CH3)(Cp)* has a ring that lies on the slab, and holds its Al by only one carbon, so it's well on the way to splitting.", "rev-vdW-DF2": 1.04, "r²SCAN+rVV10": 1.09, "optB88-vdW": 1.11, "RPBE": 1.37}, {"member": "D0₂₃-ZrAl₃(110)", "rev-vdW-DF2": 0.04, "r²SCAN+rVV10": 0.05, "optB88-vdW": 0.07, "RPBE": 0.06}, {"member": "IrAl(110)", "note": "Al(CH3)(Cp)* has a ring that lies on the slab, and holds its Al by only one carbon, so it's well on the way to splitting.", "rev-vdW-DF2": 1.52, "r²SCAN+rVV10": 1.72, "optB88-vdW": 1.45, "RPBE": 1.64}, {"member": "NiAl(100)", "note": "The saddle's mode hardly changes the reacting Al–C distance, so it's mainly another motion, such as a turn, a slide or an approach to the slab. Al(CH3)(Cp)* has a ring that lies on the slab, and holds its Al by only one carbon, so it's well on the way to splitting. Al(Cp)* has a ring that lies on the slab, and holds its Al by only one carbon, so it's well on the way to splitting.", "rev-vdW-DF2": 0.57, "r²SCAN+rVV10": 0.43, "optB88-vdW": 0.64, "RPBE": 0.85}, {"member": "NiAl(110)", "rev-vdW-DF2": 0.3, "r²SCAN+rVV10": 0.26, "optB88-vdW": 0.34, "RPBE": 0.28}, {"member": "Ni₂Al₃(10-11)", "rev-vdW-DF2": 0.4, "r²SCAN+rVV10": 0.44, "optB88-vdW": 0.4, "RPBE": 0.07}, {"member": "RhAl(110)", "note": "Al(CH3)(Cp)* has a ring that lies on the slab, and holds its Al by only one carbon, so it's well on the way to splitting.", "rev-vdW-DF2": 1.19, "r²SCAN+rVV10": 1.34, "optB88-vdW": 0.99, "RPBE": 0.77}, {"member": "RuAl(100)", "note": "On a rigid slab the saddle has no imaginary mode, so its lowest one is left out of the rates.", "rev-vdW-DF2": 0.56, "r²SCAN+rVV10": 0.7, "optB88-vdW": 0.5, "RPBE": 0.29}, {"member": "RuAl(110)", "note": "Al(CH3)(Cp)* has a ring that lies on the slab, and holds its Al by only one carbon, so it's well on the way to splitting. Al(Cp)* has a ring that lies on the slab, and holds its Al by only one carbon, so it's well on the way to splitting.", "rev-vdW-DF2": 0.51, "r²SCAN+rVV10": 0.54, "optB88-vdW": 0.54, "RPBE": 0.75}, {"member": "γ-TiAl(110)", "rev-vdW-DF2": 0.06, "r²SCAN+rVV10": 0.09, "optB88-vdW": 0.04, "RPBE": 0.04}, {"member": "η₂-CuAl(001)", "rev-vdW-DF2": 0.39, "r²SCAN+rVV10": 0.31, "optB88-vdW": 0.46, "RPBE": 0.1}, {"member": "θ-CuAl₂(001)", "optB88-vdW": 0.56, "RPBE": 0.35}, {"member": "θ-CuAl₂(101)", "rev-vdW-DF2": 0.59, "r²SCAN+rVV10": 0.56, "optB88-vdW": 0.6, "RPBE": 0.5}]}]}